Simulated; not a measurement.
{"formula": "TiNi6Ga", "space_group": "P4/mmm", "property": "orbital make-up of the electronic states", "method": {"name": "r²SCAN, with Löwdin's projections of the states", "program": "our DFT code", "known_error": "In our tests on 61 crystals, our DFT code and VASP agreed within 0.05 eV on a centre and 1 point on a share nine times in ten, but another choice of orbitals often changes a share by 10 to 60% of itself, and typically moves a centre by 0.1 eV, or by 0.3 for an early metal's d and 0.7 for a metal's p."}, "notes": ["Our DFT code projects the states on free atoms' orbitals, made orthogonal by Löwdin's method, and our own script averages over energy, so counts and shares are approximate.", "A shell's centre is the mean energy of the middle 80% of its filled states, over all its element's atoms, and its marks are the means around their 10% and 90% points. Its count includes its share of the bonds, so a formally empty shell has one too.", "Energies are from the Fermi level, and states are counted down to −12 eV, or −17 for Ti 3d, Ga 4s and Ga 4p. A shell may have gaps between its marks, so its centre is a mean and needn't be a level. Weight in a distant band can pull a mark far out, and the centre too.", "Densities of states are of both spins, and are converged to about 5%, except beside narrow peaks and in dips. Those at the Fermi level are averaged over about 0.1 eV, so beside a steep edge they take in its tail.", "The rest of the states lies in shells that aren't named, such as most elements' outer s, or in no orbital, as between the atoms. Most metals' empty p shells aren't projected on, so their neighbours' counts and shares take in part of that weight."], "caution": "The crystal's structure or ground state is in some doubt; see the notes after the results.", "structure": {"cell": {"a": 3.568, "c": 7.042}, "sites": [["Ti", "1a", 0, 0, 0], ["Ni", "1c", 0.5, 0.5, 0], ["Ni", "1d", 0.5, 0.5, 0.5], ["Ni", "4i", 0, 0.5, 0.2521], ["Ga", "1b", 0, 0, 0.5]], "relaxed_in": "r²SCAN", "starting_structure": "a calculated one from the Materials Project"}, "values": {"filled_shells": {"Ti 3d": {"electrons_per_atom": 3.0, "centre_eV": -2.74, "lower_mark_eV": -4.6, "upper_mark_eV": -1.0}, "Ni 3d": {"electrons_per_atom": 8.9, "centre_eV": -2.01, "lower_mark_eV": -3.7, "upper_mark_eV": -0.7}, "Ga 4s": {"electrons_per_atom": 1.3, "centre_eV": -7.51, "lower_mark_eV": -9.9, "upper_mark_eV": -2.2}, "Ga 4p": {"electrons_per_atom": 2.6, "centre_eV": -4.38, "lower_mark_eV": -7.2, "upper_mark_eV": -1.8}}, "states_at_the_fermi_level_per_eV_per_atom": 0.59, "mean_states_per_eV_per_atom_in_ranges_from_the_fermi_level": {"−1.5 to 0 eV": 1.83, "−0.3 to 0 eV": 0.83, "0 to 0.3 eV": 0.4, "0 to 1.5 eV": 0.6}, "shares_at_the_fermi_level_percent": {"Ni 3d": 87, "Ti 3d": 4, "Ga 4p": 2, "the rest": 6}, "states_at_the_fermi_level_per_eV_per_atom_of_its_element": {"Ti 3d": 0.18, "Ni 3d": 0.69, "Ga 4s": 0.021, "Ga 4p": 0.11}}, "ground_state": {"method": "r²SCAN", "program": "our DFT code", "energy_above_hull_meV_per_atom": 0, "magnetic_order": "ferromagnetic", "kind_of_order_is_decided_in_this_method": false}, "notes_on_the_results": {"notes": ["Within 1.5 eV of the Fermi level the density of states, per eV and atom and averaged over about 0.1 eV, is highest (2.80) at −1.15 eV. Within 1.5 eV of the Fermi level it is lowest (0.18) at +0.45 eV.", "The remaining notes are on the crystal's structure and ground state.", "The magnetic order is undecided, since the lowest states are too close to rank with confidence. DFT often gives a metal weak moments that the real one lacks, so this one's may not be real."]}, "run_times": {"this_property": ["Our DFT code, r²SCAN single point with density of states (8 atoms, 500 k-points, 3,240-point k-mesh for the density of states, spin-polarised): 37 s on 16 vCPUs (AMD EPYC)."]}}